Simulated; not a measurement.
{"molecule": "RuF3(NH2)", "what": "How amidotrifluororuthenium ionises, takes up an electron and breaks into ions, in the gas", "formula": "H2F3NRu", "ligands": {"NH2": "amido"}, "about": "Each species is calculated as one molecule in vacuum, in its lowest form found. Molecules are chosen to fill series, and some have never been made.", "series": ["The ions of MF3(NH2), in the gas", "The ions of RuF3X, in the gas", "The ions of RuFₙ(NH2), in the gas", "Ions by the loss of F from MF3(NH2), in the gas", "Ions by the loss of F from RuF3X, in the gas", "Ions by the loss of F from RuFₙ(NH2), in the gas", "Ions by the loss of NH2 from MF3(NH2), in the gas", "Ions by the loss of X from RuF3X, in the gas", "Ions by the loss of NH2 from RuFₙ(NH2), in the gas"], "method": {"program": "PySCF 2.15.1, with density fitting. Our own code converges most of its orbitals, by direct minimisation, moves the atoms, and does some of its sums in a faster order.", "structures": "Relaxed in ωB97X-D3(BJ) and def2-TZVP (def2-SVP on C and H past 12 atoms), with core potentials beyond Kr, and with diffuse s and p functions for an anion. Differences of its forces gave the harmonic vibrations. Hirshfeld's charges and spins rest on spherical, spin-restricted Hartree–Fock atoms in their ground configurations, with fractional fillings.", "search": "A neutral's shapes, conformers and spins were searched with the learned potential OrbMol-v2, and then with DFT. Each ion was relaxed in its likely spins, first in def2-SVP, from the neutral's structure, from forms that the potential proposed and, with up to 8 atoms, from stretched and bent ones. It's the lowest form that any start reached, even if its bonds changed. Other isomers weren't searched for, and may lie lower.", "energies": "Differences of single points on those structures, with all electrons and scalar relativity (X2C), in x2c-TZVPPall with diffuse s, p and d functions (on H, x2c-TZVPall with a diffuse s). Each electronic state is the lowest found in ωB97X-D3(BJ), and the other methods start from it. Open shells are unrestricted, and so is a singlet where that was found to lower it. The main method is ωB97M-V, whose VV10 term is added after convergence, and B2GP-PLYP is a double hybrid. Each species has the spin that is lowest in ωB97M-V, unless all three other functionals put another lower. PBE0, and r²SCAN more so, tend to spread a hole or an extra electron too widely, which makes such ions too stable. An anion counts only if it holds its electron, in ωB97M-V and at its own structure, since the energy of one that doesn't depends on the basis.", "CCSD(T)": "On BHandHLYP's determinant of the same state, in x2c-QZVPPall with diffuse s to f functions (on H, x2c-TZVPPall with diffuse s and p). The empty orbitals are cut to the natural ones with fillings over about 10⁻⁴, and MP2 adds the rest. The valence is correlated, with the outer core of groups 1 to 12 and the filled d shell of groups 13 and 14. It isn't extrapolated to a complete basis.", "shared_terms": "Every method's value includes the same spin–orbit shift, from two-component X2C with Boettger's screening, in a split-valence basis, with 30% exact and 70% non-collinear Slater exchange, whose spin part is scaled where a transition metal's spin would otherwise change. In tests that scaling itself lowered a state by up to 0.14 eV (2% of an ionisation energy), and which states had it isn't recorded. The shift can also miss much of a degenerate level's lowering, which matters most in small radicals of heavy metals. Adiabatic values and thresholds are for 0 K, with the same unscaled zero-point energies. Vertical ones have none. An affinity is positive where the anion lies below the neutral.", "neutrals_whose_search_was_refined_in_PBE0-D3(BJ)_in_dft": ["RuF2(NH2)", "RuF3", "NH2"]}, "checks_against_measurements": ["On 24 measured vertical ionisation energies of transition metals' compounds (d⁰ and d¹⁰ halides and oxides, metallocenes and two carbonyls), ωB97M-V is off by a mean of 0.22 eV (2.3%), which passes the limit of 5% that was set beforehand, as do its trends. It had no case like this one, so this counts as unchecked.", "On 23 measured adiabatic ionisation energies of transition metals' compounds (small oxides, carbonyls, Cp compounds and three monofluorides), ωB97M-V is off by a mean of 0.22 eV (2.9%), which passes the limit of 5% that was set beforehand, as do its trends. It had no case like this one, so this counts as unchecked.", "On 36 measured adiabatic electron affinities of transition metals' compounds (mostly oxides and carbonyls, with only two halides), ωB97M-V is off by a mean of 0.20 eV (9.8%), which passes the limit of 12% that was set beforehand, as do its trends. It had no case like this one, so this counts as unchecked.", "On 14 measured vertical detachment energies (two thirds of them of metal halides' closed-shell anions), ωB97M-V is off by a mean of 0.13 eV (2.7%), but that is too few to judge. It gave no value for 1 more. Its mean signed error is -2.0%, and its largest is 0.22 eV. Its differences between related molecules are 17% off, and 5 of the 5 that are clearly not zero have the right sign. The other methods' mean errors are PBE0-D3(BJ) 11.1% on 14, r²SCAN-D4 15.0% on 14, B2GP-PLYP-D3(BJ) 5.4% on 14, CCSD(T) 1.2% on 14.", "On 16 measured thresholds of dissociative ionisation (of halomethanes, three hydrides and three carbonyls), ωB97M-V is off by a mean of 0.25 eV (2.1%), which passes the limit of 3% that was set beforehand, as do its trends. It had no case like this one, so this counts as unchecked.", "Vertical affinities and the other thresholds have no check of their own."], "check_of_the_search": "120 of these molecules, of up to 25 atoms, were drawn at random and calculated again from other starts, with twice the search. Of 63 main-group ones, 59 kept their ionisation energies and adiabatic affinity within 0.05 eV (about 0.5% of an ionisation energy), and in 1 a value changed by over 0.2 eV or only one search found the ion. Of 57 with a transition metal, 54 kept their ionisation energies and adiabatic affinity within 0.05 eV (about 0.5% of an ionisation energy), and in none a value changed by over 0.2 eV or only one search found the ion.", "check_in_a_second_code": "Psi4 1.11 repeated ωB97M-V's single points for 56 small molecules drawn at random, from its own first guess and with no search for the electronic state. Of 99 adiabatic ionisation energies and affinities, 88 agree within 0.02 eV (about 0.2% of an ionisation energy, or 1% of an affinity), and 9 differ by over 0.1 eV. In 8 of those Psi4's total energies are the higher, as they would be if it stopped in a higher state. The median difference is 0.3 meV. ", "doubts": ["Some of these results are doubtful; see the notes after them."], "ionisation": {"vertical_ionisation_energy": {"eV": {"ωB97M-V": 10.44, "PBE0-D3(BJ)": 10.31, "r²SCAN-D4": 10.03, "B2GP-PLYP-D3(BJ)": 10.4, "CCSD(T)": 10.41}, "agreement": "They agree on its sign, and span 0.41 eV (4% of ωB97M-V's).", "of_which_eV": {"spin–orbit": 0.01}}, "adiabatic_ionisation_energy": {"eV": {"ωB97M-V": 9.64, "PBE0-D3(BJ)": 9.64, "r²SCAN-D4": 9.44, "B2GP-PLYP-D3(BJ)": 9.33, "CCSD(T)": 9.63}, "agreement": "They agree on its sign, and span 0.31 eV (3% of ωB97M-V's).", "of_which_eV": {"zero-point": 0.05, "spin–orbit": 0.0}}, "the_ion's_relaxation_from_the_neutral's_structure_in_ωB97M-V_eV": -0.84, "the_orbital_that_is_emptied_in_ωB97M-V": {"percent_on": {"N 2p": 89, "Ru 4d": 9}, "rms_radius_Å": 1.2, "without_that_electron_it_is_a": "quartet"}}, "attachment": {"vertical_electron_affinity": {"eV": {"ωB97M-V": 3.43, "PBE0-D3(BJ)": 3.13, "r²SCAN-D4": 2.94, "B2GP-PLYP-D3(BJ)": 3.37, "CCSD(T)": 3.4}, "agreement": "They agree on its sign, and span 0.49 eV (14% of ωB97M-V's).", "of_which_eV": {"spin–orbit": 0.0}}, "adiabatic_electron_affinity": {"eV": {"ωB97M-V": 3.61, "PBE0-D3(BJ)": 3.28, "r²SCAN-D4": 3.12, "B2GP-PLYP-D3(BJ)": 3.54, "CCSD(T)": 3.56}, "agreement": "They agree on its sign, and span 0.49 eV (14% of ωB97M-V's).", "of_which_eV": {"zero-point": 0.04, "spin–orbit": 0.0}}, "anion's_vertical_detachment_energy": {"eV": {"ωB97M-V": 3.75, "PBE0-D3(BJ)": 3.43, "r²SCAN-D4": 3.21, "B2GP-PLYP-D3(BJ)": 3.73, "CCSD(T)": 3.7}, "agreement": "They agree on its sign, and span 0.54 eV (14% of ωB97M-V's).", "of_which_eV": {"spin–orbit": 0.0}}, "the_ion's_relaxation_from_the_neutral's_structure_in_ωB97M-V_eV": -0.14, "the_extra_electron's_orbital_in_the_relaxed_anion_in_ωB97M-V": {"percent_on": {"Ru 4d": 78, "Ru 5s": 14, "F 2p": 4}, "rms_radius_Å": 1.2, "without_that_electron_it_is_a": "quintet"}}, "breaking": {"a_threshold_is": "The least energy that an electron has to bring, for two parts at rest in their lowest forms. An ion can appear later than that, since no barrier or rate of breaking is calculated, and attachment happens only at the molecule's resonances, which aren't calculated either. A negative threshold means that the step gives out energy. To break a bond into neutrals or an ion pair, an electron usually has to excite the molecule first, which can take several eV more than the energy given. Only the breaks that are listed were calculated, and another, such as one within a ligand or the loss of H2 or HX, may need less.", "breaks": [{"parts": [{"species": "RuF2(NH2)", "name": "amidodifluororuthenium", "spins": {"RuF2(NH2)": "doublet", "RuF2(NH2)⁺": "triplet", "RuF2(NH2)⁻": "triplet"}, "in_ωB97M-V_eV": {"adiabatic ionisation energy": 8.95, "adiabatic electron affinity": 2.01}}, {"species": "F", "name": "fluorine atom", "spins": {"F": "doublet", "F⁺": "triplet", "F⁻": "singlet"}, "in_ωB97M-V_eV": {"adiabatic ionisation energy": 17.43, "adiabatic electron affinity": 3.34}}], "thresholds": [{"bond dissociation energy at 0 K": "RuF3(NH2) → RuF2(NH2) + F", "eV": {"ωB97M-V": 3.33, "PBE0-D3(BJ)": 3.58, "r²SCAN-D4": 4.07, "B2GP-PLYP-D3(BJ)": 3.41, "CCSD(T)": 3.55}, "agreement": "They agree on its sign, and span 0.74 eV (22% of ωB97M-V's).", "of_which_eV": {"zero-point": -0.05, "spin–orbit": -0.06}}, {"dissociative ionisation": "e⁻ + RuF3(NH2) → RuF2(NH2)⁺ + F + 2 e⁻", "eV": {"ωB97M-V": 12.29, "PBE0-D3(BJ)": 12.3, "r²SCAN-D4": 12.53, "B2GP-PLYP-D3(BJ)": 12.5, "CCSD(T)": 12.36}, "agreement": "They agree on its sign, and span 0.24 eV (2% of ωB97M-V's).", "of_which_eV": {"zero-point": -0.03, "spin–orbit": -0.01}, "dissociation_energy_of_RuF3(NH2)⁺_into_these_in_ωB97M-V_eV": 2.64}, {"dissociative ionisation": "e⁻ + RuF3(NH2) → RuF2(NH2) + F⁺ + 2 e⁻", "eV": {"ωB97M-V": 20.76, "PBE0-D3(BJ)": 21.01, "r²SCAN-D4": 21.6, "B2GP-PLYP-D3(BJ)": 20.78, "CCSD(T)": 20.87}, "agreement": "They agree on its sign, and span 0.84 eV (4% of ωB97M-V's).", "of_which_eV": {"zero-point": -0.05, "spin–orbit": -0.06}, "dissociation_energy_of_RuF3(NH2)⁺_into_these_in_ωB97M-V_eV": 11.12}, {"dissociative attachment": "e⁻ + RuF3(NH2) → RuF2(NH2)⁻ + F", "eV": {"ωB97M-V": 1.32, "PBE0-D3(BJ)": 1.65, "r²SCAN-D4": 2.12, "B2GP-PLYP-D3(BJ)": 1.41, "CCSD(T)": 1.46}, "agreement": "They agree on its sign, and span 0.80 eV (61% of ωB97M-V's).", "of_which_eV": {"zero-point": -0.11, "spin–orbit": -0.01}, "dissociation_energy_of_RuF3(NH2)⁻_into_these_in_ωB97M-V_eV": 4.93}, {"dissociative attachment": "e⁻ + RuF3(NH2) → RuF2(NH2) + F⁻", "eV": {"ωB97M-V": 0.0, "PBE0-D3(BJ)": 0.36, "r²SCAN-D4": 0.79, "B2GP-PLYP-D3(BJ)": 0.06, "CCSD(T)": 0.21}, "agreement": "They leave its sign open, as one is within 0.05 eV of zero, and span 0.79 eV.", "of_which_eV": {"zero-point": -0.05, "spin–orbit": -0.06}, "dissociation_energy_of_RuF3(NH2)⁻_into_these_in_ωB97M-V_eV": 3.6}, {"ion pair": "e⁻ + RuF3(NH2) → RuF2(NH2)⁺ + F⁻ + e⁻", "eV": {"ωB97M-V": 8.95, "PBE0-D3(BJ)": 9.08, "r²SCAN-D4": 9.24, "B2GP-PLYP-D3(BJ)": 9.15, "CCSD(T)": 9.02}, "agreement": "They agree on its sign, and span 0.29 eV (3% of ωB97M-V's).", "of_which_eV": {"zero-point": -0.03, "spin–orbit": -0.01}}]}, {"parts": [{"species": "RuF3", "name": "ruthenium trifluoride", "spins": {"RuF3": "quartet", "RuF3⁺": "triplet", "RuF3⁻": "quintet"}, "in_ωB97M-V_eV": {"adiabatic ionisation energy": 10.71, "adiabatic electron affinity": 2.99}}, {"species": "NH2", "name": "amino radical", "spins": {"NH2": "doublet", "NH2⁺": "triplet", "NH2⁻": "singlet"}, "in_ωB97M-V_eV": {"adiabatic ionisation energy": 11.11, "adiabatic electron affinity": 0.67}}], "thresholds": [{"bond dissociation energy at 0 K": "RuF3(NH2) → RuF3 + NH2", "eV": {"ωB97M-V": 2.28, "PBE0-D3(BJ)": 2.49, "r²SCAN-D4": 2.75, "B2GP-PLYP-D3(BJ)": 2.4, "CCSD(T)": 2.5}, "agreement": "They agree on its sign, and span 0.47 eV (21% of ωB97M-V's).", "of_which_eV": {"zero-point": -0.2, "spin–orbit": -0.03}}, {"dissociative ionisation": "e⁻ + RuF3(NH2) → RuF3⁺ + NH2 + 2 e⁻", "eV": {"ωB97M-V": 12.99, "PBE0-D3(BJ)": 13.09, "r²SCAN-D4": 13.08, "B2GP-PLYP-D3(BJ)": 12.99, "CCSD(T)": 13.19}, "agreement": "They agree on its sign, and span 0.20 eV (2% of ωB97M-V's).", "of_which_eV": {"zero-point": -0.19, "spin–orbit": -0.1}, "dissociation_energy_of_RuF3(NH2)⁺_into_these_in_ωB97M-V_eV": 3.35}, {"dissociative ionisation": "e⁻ + RuF3(NH2) → RuF3 + NH2⁺ + 2 e⁻", "eV": {"ωB97M-V": 13.39, "PBE0-D3(BJ)": 13.58, "r²SCAN-D4": 13.83, "B2GP-PLYP-D3(BJ)": 13.48, "CCSD(T)": 13.62}, "agreement": "They agree on its sign, and span 0.44 eV (3% of ωB97M-V's).", "of_which_eV": {"zero-point": -0.26, "spin–orbit": -0.03}, "dissociation_energy_of_RuF3(NH2)⁺_into_these_in_ωB97M-V_eV": 3.75}, {"dissociative attachment": "e⁻ + RuF3(NH2) → RuF3⁻ + NH2", "eV": {"ωB97M-V": -0.71, "PBE0-D3(BJ)": -0.3, "r²SCAN-D4": 0.08, "B2GP-PLYP-D3(BJ)": -0.62, "CCSD(T)": -0.62}, "agreement": "They disagree on its sign, and span 0.79 eV (111% of ωB97M-V's).", "of_which_eV": {"zero-point": -0.25, "spin–orbit": -0.01}, "dissociation_energy_of_RuF3(NH2)⁻_into_these_in_ωB97M-V_eV": 2.9}, {"dissociative attachment": "e⁻ + RuF3(NH2) → RuF3 + NH2⁻", "eV": {"ωB97M-V": 1.61, "PBE0-D3(BJ)": 1.95, "r²SCAN-D4": 2.21, "B2GP-PLYP-D3(BJ)": 1.76, "CCSD(T)": 1.78}, "agreement": "They agree on its sign, and span 0.60 eV (37% of ωB97M-V's).", "of_which_eV": {"zero-point": -0.21, "spin–orbit": -0.03}, "dissociation_energy_of_RuF3(NH2)⁻_into_these_in_ωB97M-V_eV": 5.22}, {"ion pair": "e⁻ + RuF3(NH2) → RuF3⁻ + NH2⁺ + e⁻", "eV": {"ωB97M-V": 10.4, "PBE0-D3(BJ)": 10.8, "r²SCAN-D4": 11.16, "B2GP-PLYP-D3(BJ)": 10.46, "CCSD(T)": 10.51}, "agreement": "They agree on its sign, and span 0.76 eV (7% of ωB97M-V's).", "of_which_eV": {"zero-point": -0.32, "spin–orbit": -0.01}}]}], "notes": ["In ωB97M-V the lowest dissociative ionisation here is e⁻ + RuF3(NH2) → RuF2(NH2)⁺ + F + 2 e⁻, at 12.29 eV. It's the lowest in the other methods too.", "In ωB97M-V the lowest dissociative attachment here is e⁻ + RuF3(NH2) → RuF3⁻ + NH2, at -0.71 eV. It's the lowest in the other methods too."]}, "structures": [{"species": "RuF3(NH2)", "spin": "quintet", "⟨S²⟩_in_ωB97M-V": 6.01, "spins_relaxed": ["singlet", "triplet", "quintet"], "electronic_energies_of_other_low_spins_over_this_one_eV": {"singlet": {"ωB97M-V": -0.01, "PBE0-D3(BJ)": 0.29, "r²SCAN-D4": 0.45, "B2GP-PLYP-D3(BJ)": 0.04}, "triplet": {"ωB97M-V": 0.1, "PBE0-D3(BJ)": 0.23, "r²SCAN-D4": 0.19, "B2GP-PLYP-D3(BJ)": 0.31}}, "starts_relaxed": {"by the learned potential": 78, "by DFT": 15}, "in_ωB97X-D3(BJ)": {"parts": [{"part": "Ru", "count": 1, "Hirshfeld_charge_e": 0.87, "Hirshfeld_spin": 2.95}, {"part": "F", "count": 2, "distances_Å": {"Ru–F": 1.85}, "Hirshfeld_charge_e": -0.28, "Hirshfeld_spin": 0.2}, {"part": "F", "count": 1, "distances_Å": {"Ru–F": 1.878}, "Hirshfeld_charge_e": -0.33, "Hirshfeld_spin": 0.15}, {"part": "NH2", "count": 1, "distances_Å": {"Ru–N": 1.915}, "Hirshfeld_charge_e": 0.01, "Hirshfeld_spin": 0.5}], "angles_degrees": {"F–Ru–F": [92, 175], "F–Ru–N": [88, 180]}, "zero_point_energy_eV": 0.878, "harmonic_wavenumbers_cm⁻¹": "66 170 212 247 260 510 536 614 663 672 676 757 1543 3557 3676", "atoms_Å": "Ru 0.000 0.000 0.000; F -0.542 -0.812 1.572; F -1.760 0.479 -0.449; F 0.679 0.773 -1.537; N 1.796 -0.481 0.458; H 2.035 -0.984 1.302; H 2.592 -0.253 -0.124"}}, {"species": "RuF3(NH2)⁺", "spin": "doublet", "⟨S²⟩_in_ωB97M-V": 0.75, "spins_relaxed": ["doublet", "quartet", "sextet"], "electronic_energies_of_other_low_spins_over_this_one_eV": {"quartet": {"ωB97M-V": 0.48, "PBE0-D3(BJ)": 0.37, "r²SCAN-D4": 0.29, "B2GP-PLYP-D3(BJ)": 0.86}}, "starts_relaxed": {"by the learned potential": 29, "by DFT": 14}, "in_ωB97X-D3(BJ)": {"parts": [{"part": "Ru", "count": 1, "Hirshfeld_charge_e": 1.09, "Hirshfeld_spin": 0.68}, {"part": "F", "count": 1, "distances_Å": {"Ru–F": 1.805}, "Hirshfeld_charge_e": -0.13, "Hirshfeld_spin": 0.1}, {"part": "F", "count": 2, "distances_Å": {"Ru–F": 1.773}, "Hirshfeld_charge_e": -0.12, "Hirshfeld_spin": 0.09}, {"part": "NH2", "count": 1, "distances_Å": {"Ru–N": 1.762}, "Hirshfeld_charge_e": 0.29, "Hirshfeld_spin": 0.03}], "angles_degrees": {"F–Ru–F": [101, 135], "F–Ru–N": [89, 109]}, "zero_point_energy_eV": 0.932, "harmonic_wavenumbers_cm⁻¹": "159 162 218 235 246 588 733 746 753 806 891 935 1573 3426 3562", "atoms_Å": "Ru 0.000 0.000 0.000; F -0.461 -0.202 1.734; F -1.136 -1.119 -0.775; F 0.292 1.747 -0.067; N 1.516 -0.837 0.327; H 1.700 -1.164 1.278; H 2.232 -1.021 -0.378"}}, {"species": "RuF3(NH2)⁻", "spin": "quartet", "⟨S²⟩_in_ωB97M-V": 3.76, "spins_relaxed": ["doublet", "quartet", "sextet"], "starts_relaxed": {"by the learned potential": 63, "by DFT": 16}, "in_ωB97X-D3(BJ)": {"parts": [{"part": "Ru", "count": 1, "Hirshfeld_charge_e": 0.45, "Hirshfeld_spin": 2.44}, {"part": "F", "count": 2, "distances_Å": {"Ru–F": 1.906}, "Hirshfeld_charge_e": -0.38, "Hirshfeld_spin": 0.12}, {"part": "F", "count": 1, "distances_Å": {"Ru–F": 1.937}, "Hirshfeld_charge_e": -0.42, "Hirshfeld_spin": 0.12}, {"part": "NH2", "count": 1, "distances_Å": {"Ru–N": 1.943}, "Hirshfeld_charge_e": -0.28, "Hirshfeld_spin": 0.2}], "angles_degrees": {"F–Ru–F": [92, 177], "F–Ru–N": [88, 179]}, "zero_point_energy_eV": 0.839, "harmonic_wavenumbers_cm⁻¹": "119 183 206 228 231 326 411 510 564 580 649 739 1525 3574 3688", "atoms_Å": "Ru 0.000 0.000 0.000; F -0.586 -0.813 1.622; F -1.824 0.364 -0.542; F 0.688 0.775 -1.599; N 1.829 -0.395 0.524; H 2.004 -1.076 1.248; H 2.561 -0.373 -0.170"}}], "notes_on_the_results": {"doubts": ["The singlet of RuF3(NH2) lies too close to its quintet to be sure of its spin.", "The triplet of RuF3(NH2) lies too close to its quintet to be sure of its spin.", "The methods disagree on the spin of RuF2(NH2): the quartet is lower in PBE0-D3(BJ) and r²SCAN-D4, by up to 0.06 eV. The relaxed RuF2(NH2) is taken as the doublet in every method.", "In the reference determinant of CCSD(T), RuF2(NH2)⁺ is a mixture of spins (⟨S²⟩ is 2.16, against 2.00 for a pure triplet), which makes CCSD(T) and B2GP-PLYP-D3(BJ) less sure.", "The methods disagree on the spin of RuF3⁺: the quintet is lower in PBE0-D3(BJ) and r²SCAN-D4, by up to 0.10 eV. The relaxed RuF3⁺ is taken as the triplet in every method.", "In ωB97M-V, RuF3(NH2)⁺ at the neutral's structure is a mixture of spins (⟨S²⟩ is 4.41, against 3.75 for a pure quartet), and no energy is corrected for that."]}, "run_times": ["search over shapes, conformers and spins, with the learned potential OrbMol-v2 (7 atoms): 44 s on 4 vCPUs (Intel Xeon).", "ωB97X-D3(BJ) relaxations of a neutral species, with its vibrations, and its single points in four functionals and with spin–orbit coupling, and its ions at that structure, its Hartree–Fock orbitals and its dipole in small fields, in PySCF, 5 runs (1 to 7 atoms): 14 to 1,817 s each on 4 vCPUs (AMD EPYC, Intel Xeon).", "CCSD(T) in a quadruple-zeta basis, in PySCF, 18 runs (4 to 7 atoms): 284 to 2,337 s each on 16 vCPUs (AMD EPYC, Intel Xeon).", "search over the ions' shapes, conformers and spins, with the learned potential OrbMol-v2, 4 runs (3 to 7 atoms): 16 to 62 s each on 4 vCPUs (AMD EPYC, Intel Xeon).", "ωB97X-D3(BJ) relaxations of a cation, with its vibrations, and its single points in four functionals and with spin–orbit coupling, in PySCF, 5 runs (1 to 7 atoms): 10 to 2,044 s each on 4 vCPUs (AMD EPYC).", "ωB97X-D3(BJ) relaxations of an anion, with its vibrations, and its single points in four functionals and with spin–orbit coupling, in PySCF, 5 runs (1 to 7 atoms): 13 to 1,998 s each on 4 vCPUs (AMD EPYC, Intel Xeon).", "CCSD(T) in a quadruple-zeta basis, in PySCF, 6 runs (1 to 3 atoms): 7 to 10 s each on 4 vCPUs (AMD EPYC)."]}